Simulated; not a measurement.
{"formula": "TlZnAlF6", "space_group": "Imma", "property": "orbital make-up of the electronic states", "method": {"name": "r²SCAN, with Löwdin's projections of the states", "program": "our DFT code", "known_error": "In our tests on 61 crystals, our DFT code and VASP agreed within 0.05 eV on a centre and 1 point on a share nine times in ten, but another choice of orbitals often changes a share by 10 to 60% of itself, and typically moves a centre by 0.1 eV, or by 0.3 for an early metal's d and 0.7 for a metal's p."}, "notes": ["Our DFT code projects the states on free atoms' orbitals, made orthogonal by Löwdin's method, and our own script averages over energy, so counts and shares are approximate.", "A shell's centre is the mean energy of the middle 80% of its filled states, over all its element's atoms, and its marks are the means around their 10% and 90% points. Its count includes its share of the bonds, so a formally empty shell has one too.", "What a shell has below the lowest energy that is counted, as in the 2s bands of N, O and F, is left out, so its count can be short.", "In our tests against measurement (in arXiv:1505.05245 and arXiv:2007.11150), r²SCAN put the d states of Zn and Cd 1.6 to 3.2 eV too high.", "Energies are from the valence-band top, and states are counted down to −12 eV, or −17 for Tl 6s and Zn 3d. A shell may have gaps between its marks, so its centre is a mean and needn't be a level. Weight in a distant band can pull a mark far out, and the centre too.", "The shares of the highest filled and the lowest empty state are means over any states that are degenerate with them. Those within 0.3 eV can differ, since a flatter band nearby can outweigh that state.", "The rest of the states lies in shells that aren't named, such as most elements' outer s, or in no orbital, as between the atoms. Most metals' empty p shells aren't projected on, so their neighbours' counts and shares take in part of that weight.", "These states are calculated without spin–orbit coupling, which would split Tl 6p.", "The remaining notes are on the crystal's structure and ground state.", "Without spin–orbit coupling, the gap in r²SCAN of a halide of Tl or Pb is typically about 10% too narrow.", "With spin–orbit coupling a gap in r²SCAN is usually too narrow, so it needn't be nearer the real one than the gap without."], "caution": "The crystal's structure or ground state is in some doubt; see the notes after the results.", "values": {"filled_shells": {"Tl 6s": {"electrons_per_atom": 1.9, "centre_eV": -2.03, "lower_mark_eV": -4.2, "upper_mark_eV": -0.7}, "Tl 6p": {"electrons_per_atom": 0.3, "centre_eV": -2.96, "lower_mark_eV": -4.5, "upper_mark_eV": -1.2}, "Zn 3d": {"electrons_per_atom": 10.0, "centre_eV": -2.78, "lower_mark_eV": -4.6, "upper_mark_eV": -0.7}, "Al 3p": {"electrons_per_atom": 0.5, "centre_eV": -4.51, "lower_mark_eV": -6.0, "upper_mark_eV": -2.4}, "F 2p": {"electrons_per_atom": 5.7, "centre_eV": -3.0, "lower_mark_eV": -5.1, "upper_mark_eV": -1.2}}, "shares_within_0.3_eV_of_the_valence_band_top_percent": {"F 2p": 55, "Zn 3d": 41, "Tl 6s": 2, "the rest": 2}, "shares_within_0.3_eV_of_the_conduction_band_bottom_percent": {"Tl 6p": 80, "F 2p": 5, "Al 3p": 1, "Tl 6s": 1, "the rest": 12}, "shares_of_the_highest_filled_state_percent": {"F 2p": 57, "Zn 3d": 42, "the rest": 1}, "shares_of_the_lowest_empty_state_percent": {"Tl 6p": 79, "F 2p": 6, "Al 3p": 2, "the rest": 13}}, "structure": {"cell": {"a": 7.049, "b": 7.113, "c": 10.027}, "sites": [["Tl", "4e", 0, 0.25, 0.6374], ["Zn", "4a", 0, 0, 0], ["Al", "4c", 0.25, 0.25, 0.25], ["F", "4e", 0, 0.25, 0.2928], ["F", "4e", 0, 0.25, 0.9104], ["F", "16j", 0.2133, 0.0703, 0.1274]], "relaxed_in": "r²SCAN", "starting_structure": "a calculated one from the Alexandria database"}, "ground_state": {"method": "r²SCAN", "program": "our DFT code", "energy_above_hull_meV_per_atom": 8, "magnetic_order": "none"}, "notes_on_the_results": {"notes": ["The remaining notes are on the crystal's structure and ground state.", "The crystal lies 8 meV per atom above another structure of this formula, one built by analogy with a form of CsZnAlF₆, in space group Pnma."]}, "run_times": {"this_property": ["Our DFT code, r²SCAN single point with density of states (18 atoms, 5×5×5 k-mesh, 11×11×11 k-mesh for the density of states): 42 s on 16 vCPUs (Intel Xeon)."]}}